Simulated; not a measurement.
{"formula": "Ca3Hf2TiAs6", "space_group": "C2/m", "property": "orbital make-up of the electronic states", "method": {"name": "r²SCAN, with Löwdin's projections of the states", "program": "our DFT code", "known_error": "In our tests on 61 crystals, our DFT code and VASP agreed within 0.05 eV on a centre and 1 point on a share nine times in ten, but another choice of orbitals often changes a share by 10 to 60% of itself, and typically moves a centre by 0.1 eV, or by 0.3 for an early metal's d and 0.7 for a metal's p."}, "notes": ["Our DFT code projects the states on free atoms' orbitals, made orthogonal by Löwdin's method, and our own script averages over energy, so counts and shares are approximate.", "A shell's centre is the mean energy of the middle 80% of its filled states, over all its element's atoms, and its marks are the means around their 10% and 90% points. Its count includes its share of the bonds, so a formally empty shell has one too.", "Energies are from the Fermi level, and states are counted down to −17 eV. A shell may have gaps between its marks, so its centre is a mean and needn't be a level. Weight in a distant band can pull a mark far out, and the centre too.", "Densities of states are of both spins, and are converged to about 5%, except beside narrow peaks and in dips. Those at the Fermi level are averaged over about 0.1 eV, so beside a steep edge they take in its tail.", "The rest of the states lies in shells that aren't named, such as most elements' outer s, or in no orbital, as between the atoms. Most metals' empty p shells aren't projected on, so their neighbours' counts and shares take in part of that weight.", "The empty d shell of Ca is projected on for the shares, and not for the counts.", "The d shell of Ca is wide enough to take in part of the neighbours' states, so its weight at the Fermi level can be too high.", "These states are calculated without spin–orbit coupling, which would split Hf 5d."], "values": {"filled_shells": {"Hf 5d": {"electrons_per_atom": 2.8, "centre_eV": null, "lower_mark_eV": null, "upper_mark_eV": -1.5}, "Ti 3d": {"electrons_per_atom": 2.6, "centre_eV": -2.45, "lower_mark_eV": null, "upper_mark_eV": -1.1}, "As 4s": {"electrons_per_atom": 1.7, "centre_eV": -10.67, "lower_mark_eV": -11.4, "upper_mark_eV": -9.0}, "As 4p": {"electrons_per_atom": 4.3, "centre_eV": -2.59, "lower_mark_eV": -4.2, "upper_mark_eV": -1.1}}, "states_at_the_fermi_level_per_eV_per_atom": 0.15, "mean_states_per_eV_per_atom_in_ranges_from_the_fermi_level": {"−1.5 to 0 eV": 0.36, "−0.3 to 0 eV": 0.13, "0 to 0.3 eV": 0.17, "0 to 1.5 eV": 0.4}, "shares_at_the_fermi_level_percent": {"As 4p": 35, "Ti 3d": 24, "Hf 5d": 22, "Ca 3d": 15, "the rest": 4}, "states_at_the_fermi_level_per_eV_per_atom_of_its_element": {"Ca 3d": 0.088, "Hf 5d": 0.19, "Ti 3d": 0.42, "As 4s": 0.001, "As 4p": 0.1}}, "structure": {"cell": {"a": 6.758, "b": 11.71, "c": 7.118, "beta": 108.48}, "sites": [["Ca", "2a", 0, 0, 0], ["Ca", "4g", 0, 0.3317, 0], ["Hf", "4h", 0, 0.1663, 0.5], ["Ti", "2d", 0, 0.5, 0.5], ["As", "4i", 0.2474, 0, 0.721], ["As", "8j", 0.2365, 0.3367, 0.7202]], "relaxed_in": "r²SCAN", "starting_structure": "a calculated one from the Alexandria database"}, "ground_state": {"method": "r²SCAN", "program": "our DFT code", "energy_above_hull_meV_per_atom": 7, "magnetic_order": "none"}, "notes_on_the_results": {"notes": ["Part of Hf 5d lies far down, among the s bands, which pull its lower mark down to −9.2 eV, and can pull its centre too, which comes out at −3.27 eV, so neither is given as a value.", "Part of Ti 3d lies far down, among the s bands, which pull its lower mark down to −5.7 eV, so that isn't given as a value.", "Within 1.5 eV of the Fermi level the density of states, per eV and atom and averaged over about 0.1 eV, is highest (0.82) at the upper end of that range. Within 1.5 eV of the Fermi level it is lowest (0.10) at +1.25 eV."]}, "run_times": {"this_property": ["Our DFT code, r²SCAN single point with density of states, 2 runs (12 atoms, 294 k-points, 1,440-point k-mesh for the density of states): 71 to 76 s each on 16 vCPUs (AMD EPYC).", "Of these, the runs added for the analysis of the shells (methods run: r²SCAN) used 20 vCPU-minutes.", "Of these, the runs added for the analysis of the Fermi level (methods run: r²SCAN) used 19 vCPU-minutes.", "A calculation may also rest on runs that weren't added for it."]}}